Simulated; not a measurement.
{"formula": "AgInCr2O8·2H2O", "space_group": "P-1", "property": "electric field gradients and quadrupole couplings", "method": {"name": "r²SCAN", "program": "dft", "known_error": "In our tests on 74 crystals, 83 quadrupole couplings of various elements lay typically 10% from the measured ones, and within 25% four times in five, though small ones can be far off."}, "notes": ["The gradients are for atoms at rest. Vzz is the tensor's principal value of largest size. A coupling is the size of eQVzz/h, for the isotope's tabulated quadrupole moment Q (Stone, IAEA, INDC(NDS)-0833, 2021). A site's number counts its element's sites in the structure's order.", "Spin–orbit coupling is left out, which can move the gradients at and beside In. In our tests it moved some heavy elements' by next to nothing, and Bi's in Bi₂Se₃ by over half.", "Our tests had no ²H. Where water or a CH₃, NH₃ or NH₄ group turns, a measured coupling is an average, and can be far smaller.", "The remaining notes are on the crystal's structure and ground state.", "The gap in r²SCAN is typically 20 to 30% too narrow, by our tests."], "caution": "Some of these results are doubtful; see the notes after them.", "structure": {"cell": {"a": 5.628, "b": 6.046, "c": 7.355, "alpha": 111.15, "beta": 89.72, "gamma": 117.82}, "sites": [["Ag", "1a", 0, 0, 0], ["In", "1b", 0, 0, 0.5], ["Cr", "2i", 0.4018, 0.7681, 0.1833], ["O", "2i", 0.1949, 0.4268, 0.5644], ["O", "2i", 0.251, 0.0749, 0.7584], ["O", "2i", 0.2692, 0.49, 0.2211], ["O", "2i", 0.2947, 0.978, 0.3217], ["O", "2i", 0.3126, 0.6954, 0.9539], ["H", "2i", 0.2528, 0.4965, 0.4612], ["H", "2i", 0.2744, 0.5668, 0.7005]], "relaxed_in": "r²SCAN", "starting_structure": "a calculated one from the Open Quantum Materials Database"}, "values": {"sites": {"Ag": {"Vzz_1e21_V_per_m2": 8.77, "asymmetry": 0.8}, "In": {"Vzz_1e21_V_per_m2": 1.05, "asymmetry": 0.91, "Vzz_axis": "at 53° to its shortest bond (to O)", "isotope": "115In", "quadrupole_coupling_size_MHz": 19.6, "highest_NQR_line_MHz": 3.03}, "Cr": {"Vzz_1e21_V_per_m2": -0.93, "asymmetry": 0.7, "isotope": "53Cr", "quadrupole_coupling_size_MHz": 3.38, "highest_NQR_line_MHz": 1.82}, "O1": {"Vzz_1e21_V_per_m2": -15.6, "asymmetry": 0.51, "isotope": "17O", "quadrupole_coupling_size_MHz": 9.67, "highest_NQR_line_MHz": 2.77}, "O2": {"Vzz_1e21_V_per_m2": 4.87, "asymmetry": 0.96, "isotope": "17O", "quadrupole_coupling_size_MHz": 3.01, "highest_NQR_line_MHz": 0.802}, "O3": {"Vzz_1e21_V_per_m2": 2.64, "asymmetry": 0.63, "isotope": "17O", "quadrupole_coupling_size_MHz": 1.64, "highest_NQR_line_MHz": 0.46}, "O4": {"Vzz_1e21_V_per_m2": 5.6, "asymmetry": 0.54, "isotope": "17O", "quadrupole_coupling_size_MHz": 3.47, "highest_NQR_line_MHz": 0.989}, "O5": {"Vzz_1e21_V_per_m2": 3.2, "asymmetry": 0.76, "isotope": "17O", "quadrupole_coupling_size_MHz": 1.98, "highest_NQR_line_MHz": 0.545}, "H1": {"Vzz_1e21_V_per_m2": 3.45, "asymmetry": 0.14, "isotope": "2H", "quadrupole_coupling_size_MHz": 0.239, "highest_NQR_line_MHz": 0.188}, "H2": {"Vzz_1e21_V_per_m2": 3.46, "asymmetry": 0.14, "isotope": "2H", "quadrupole_coupling_size_MHz": 0.239, "highest_NQR_line_MHz": 0.188}}}, "ground_state": {"method": "r²SCAN", "program": "dft", "energy_above_hull_meV_per_atom": 0, "magnetic_order": "none"}, "notes_on_the_results": {"notes": ["By Löwdin's projections, In's p orbital along the axis of Vzz holds 0.37 electrons, and the two across it 0.38 each on average. These counts move charge from anions to cations, so they compare only between sites with like neighbours, and to about 0.03 electron. In our tests an imbalance of under 0.2 electron followed the gradient poorly.", "Where the asymmetry is near 1, Vzz's sign and axis say little."]}, "run_times": {"this_property": ["r²SCAN single point with electric field gradients (18 atoms, 210 k-points): 7 s on 16 vCPUs (AMD EPYC).", "r²SCAN single point (18 atoms, 210 k-points): 15 s on 16 vCPUs (Intel Xeon).", "Together these used 5.9 vCPU-minutes."]}}